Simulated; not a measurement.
{"formula": "MgPt6Ga", "space_group": "P4/mmm", "property": "relaxed structure and formation energy", "method": {"name": "r²SCAN", "program": "our DFT code", "known_error": "On alloys and other crystals with few anions or none in our tests, it missed measured formation enthalpies by 0.05 eV per atom and volumes by 1.5% on average. Its competing phases and elements may have used any of our builds. Put on one zero, their energies agreed within 0.13 meV per atom in nine of ten, but about one magnetic run in fifty ended in another state."}, "notes": ["A learned potential took the relaxation's first steps, and DFT finished it. No distortion of lower symmetry was looked for, except any that an order of spins or orbitals brings, so the crystal may be unstable against one.", "The values with spin–orbit coupling rest on a further run, with no atom moved. All the others leave it out. In our tests on six compounds, our DFT code and VASP differed by 0.01 eV per atom on average in the coupling's effect on the formation energy.", "The hull is built from a list of measured and predicted phases of these elements, in the same method. Most of those were relaxed by a learned potential and then loosely by DFT, which in a few left the potential's cell as it was.", "In our tests the cohesive energies of 22 transition metals missed by 0.4 eV per atom on average, and a compound carries its elements' errors in proportion.", "The states at the Fermi level are averaged over about 0.1 eV.", "A label such as Pt1 counts that element's sites, in the structure's order.", "The formation energy is relative to hcp Mg, fcc Pt and α-Ga.", "Our list of phases has no other structure of this formula, so none was compared."], "values": {"formation_energy_eV_per_atom": -0.544, "energy_above_hull_meV_per_atom": 9, "cohesive_energy_eV_per_atom": 5.37, "band_gap_eV": 0.0, "states_at_fermi_level_per_eV_per_atom": 0.7, "unenhanced_sommerfeld_coefficient_mJ_per_K2_per_mol_of_atoms": 1.64, "density_g_per_cm3": 17.46, "volume_Å3_per_atom": 15.04, "magnetic_order": "none", "formation_energy_with_spin_orbit_eV_per_atom": -0.514, "band_gap_with_spin_orbit_eV": 0.0, "states_at_fermi_level_with_spin_orbit_per_eV_per_atom": 0.74, "dimensions_of_bonding": 3, "is_polar": false, "nearest_neighbours_Å": {"Pt–Ga": 2.75, "Pt–Pt": 2.75, "Mg–Pt": 2.77}, "neighbours": {"Mg": "12 Pt (4 at 2.77 and 8 at 2.79 Å) [cuboctahedron]", "Pt1": "4 Mg at 2.77 Å and 8 Pt at 2.79 Å [cuboctahedron]", "Pt2": "8 Pt at 2.75 Å and 4 Ga at 2.77 Å [cuboctahedron]", "Pt3": "8 Pt (2 at 2.75, 4 at 2.77 and 2 at 2.79 Å), 2 Ga at 2.75 Å and 2 Mg at 2.79 Å [cuboctahedron]", "Ga": "12 Pt (8 at 2.75 and 4 at 2.77 Å) [cuboctahedron]"}, "shortest_distances_of_other_pairs_Å": {"Mg–Ga": 3.92, "Mg–Mg": 3.92, "Ga–Ga": 3.92}, "lowest_mixture_of_other_formulas": [{"formula": "Pt3Ga", "space_group": "P4/mbm", "share_of_atoms": 0.5, "formation_energy_eV_per_atom": -0.48, "structure_is_from": "the Materials Project"}, {"formula": "MgPt3", "space_group": "Pm-3m", "share_of_atoms": 0.5, "formation_energy_eV_per_atom": -0.625, "structure_is_from": "the Materials Project"}], "energy_above_that_mixture_meV_per_atom": 9}, "structure": {"cell": {"a": 3.919, "c": 7.831}, "sites": [["Mg", "1a", 0, 0, 0], ["Pt", "1c", 0.5, 0.5, 0], ["Pt", "1d", 0.5, 0.5, 0.5], ["Pt", "4i", 0, 0.5, 0.2527], ["Ga", "1b", 0, 0, 0.5]], "relaxed_in": "r²SCAN", "before_relaxation": {"source": "a calculated one from the Alexandria database", "space_group": "P4/mmm", "cell": {"a": 3.955, "c": 7.896}, "sites": [["Mg", "1a", 0, 0, 0], ["Pt", "1c", 0.5, 0.5, 0], ["Pt", "1d", 0.5, 0.5, 0.5], ["Pt", "4i", 0, 0.5, 0.2527], ["Ga", "1b", 0, 0, 0.5]]}}, "notes_on_the_results": {"notes": ["The relaxed crystal is itself among the listed phases, one from Alexandria.", "No lower state came from starting with parallel or opposed spins."]}, "run_times": {"relaxation_and_ground_state": ["The learned potential PET-MAD, first guess at the structure, which DFT may not use (8 atoms): 12 s on 4 vCPUs (Intel Xeon).", "Our DFT code, r²SCAN single point, 11 runs (8 atoms): from 12 s (294 k-points, light settings) to 30 s (294 k-points, spin-polarised, light settings) on 4 vCPUs (Intel Xeon), summing to 3.5 min.", "Our DFT code, r²SCAN relaxation (8 atoms, 294 k-points, 4 steps): 17 s on 4 vCPUs (Intel Xeon).", "Our DFT code, r²SCAN relaxation (8 atoms, 810 k-points, 4 steps): 12 s on 16 vCPUs (Intel Xeon).", "Our DFT code, r²SCAN single point with band energies (8 atoms, 384 k-points, bands at 186 k-points): 21 s on 4 vCPUs (Intel Xeon).", "Our DFT code, r²SCAN single point with density of states (8 atoms, 144 k-points, 1,152-point k-mesh for the density of states): 29 s on 4 vCPUs (Intel Xeon).", "Our DFT code, r²SCAN+SOC single point with density of states (8 atoms, 144 k-points, 1,152-point k-mesh for the density of states): 10 s on 16 vCPUs (AMD EPYC).", "Together these used 25 vCPU-minutes."]}}